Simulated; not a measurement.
{"formula": "Ba2Cu3MgF14", "space_group": "P-1", "property": "relaxed structure and formation energy", "method": {"name": "r²SCAN", "program": "dft", "known_error": "On oxides and halides in our tests, it missed measured formation enthalpies by 0.07 eV per atom and volumes by 1% on average. Its competing phases and elements may have used any of our builds. Put on one zero, their energies agreed within 0.13 meV per atom in nine of ten, but about one magnetic run in fifty ended in another state."}, "notes": ["DFT took every step of the relaxation. No distortion of lower symmetry was looked for, except any that an order of spins or orbitals brings, so the crystal may be unstable against one.", "The hull is built from a list of measured and predicted phases of these elements, in the same method. Most of those were relaxed by a learned potential and then loosely by DFT, which in a few left the potential's cell as it was.", "In our tests the cohesive energies of 22 transition metals missed by 0.4 eV per atom on average, and a compound carries its elements' errors in proportion.", "A label such as Ba1 counts that element's sites, in the structure's order.", "The formation energy is relative to bcc Ba, fcc Cu, hcp Mg and F₂ molecules.", "Our list of phases has no other structure of this formula, so none was compared.", "Its gap is called direct or indirect in the zone of the magnetic cell, which is twice as large as the crystal's primitive cell and folds its bands.", "r²SCAN can choose the wrong magnetic order, or give one to a crystal that really has none."], "caution": "Some of these results are doubtful; see the notes after them.", "structure": {"cell": {"a": 5.192, "b": 7.256, "c": 14.286, "alpha": 91.52, "beta": 89.59, "gamma": 110.06}, "sites": [["Ba", "2i", 0.2489, 0.6177, 0.3792], ["Ba", "2i", 0.369, 0.6234, 0.8808], ["Cu", "1a", 0, 0, 0], ["Cu", "1b", 0, 0, 0.5], ["Cu", "2i", 0.3718, 0.7656, 0.1273], ["Cu", "2i", 0.3924, 0.77, 0.6267], ["Mg", "2i", 0.0539, 0.9865, 0.7496], ["F", "2i", 0.0103, 0.9009, 0.377], ["F", "2i", 0.0818, 0.7787, 0.2087], ["F", "2i", 0.0913, 0.7546, 0.5449], ["F", "2i", 0.1073, 0.1116, 0.1217], ["F", "2i", 0.1258, 0.6889, 0.7243], ["F", "2i", 0.1751, 0.5091, 0.0857], ["F", "2i", 0.2332, 0.8514, 0.0192], ["F", "2i", 0.3204, 0.2285, 0.2898], ["F", "2i", 0.3232, 0.5071, 0.5904], ["F", "2i", 0.3395, 0.2531, 0.9534], ["F", "2i", 0.3797, 0.1588, 0.4816], ["F", "2i", 0.391, 0.9868, 0.8359], ["F", "2i", 0.4109, 0.0232, 0.661], ["F", "2i", 0.4733, 0.3391, 0.777]], "relaxed_in": "r²SCAN", "before_relaxation": {"source": "a calculated one from the Materials Project", "space_group": "P-1", "cell": {"a": 5.264, "b": 7.394, "c": 14.55, "alpha": 91.43, "beta": 90.24, "gamma": 110.39}, "sites": [["Ba", "2i", 0.2416, 0.6211, 0.3773], ["Ba", "2i", 0.3801, 0.6221, 0.8769], ["Cu", "1a", 0, 0, 0], ["Cu", "1b", 0, 0, 0.5], ["Cu", "2i", 0.3655, 0.7647, 0.1278], ["Cu", "2i", 0.4016, 0.769, 0.6276], ["Mg", "2i", 0.0703, 0.9983, 0.7498], ["F", "2i", 0.0064, 0.9001, 0.3776], ["F", "2i", 0.0829, 0.7789, 0.211], ["F", "2i", 0.0948, 0.7482, 0.5436], ["F", "2i", 0.1037, 0.1032, 0.1203], ["F", "2i", 0.1338, 0.6818, 0.724], ["F", "2i", 0.1617, 0.5037, 0.0953], ["F", "2i", 0.21, 0.8415, 0.0196], ["F", "2i", 0.3049, 0.2217, 0.2868], ["F", "2i", 0.3374, 0.5056, 0.595], ["F", "2i", 0.364, 0.2662, 0.9554], ["F", "2i", 0.3774, 0.1627, 0.4833], ["F", "2i", 0.3909, 0.9846, 0.8389], ["F", "2i", 0.4108, 0.0196, 0.662], ["F", "2i", 0.4561, 0.3241, 0.7746]]}}, "values": {"formation_energy_eV_per_atom": -2.82, "energy_above_hull_meV_per_atom": 26, "cohesive_energy_eV_per_atom": 4.31, "band_gap_eV": 0.4, "gap_is_direct": true, "least_direct_gap_eV": 0.4, "density_g_per_cm3": 4.96, "volume_Å3_per_atom": 12.64, "magnetic_order": "antiferromagnetic", "kind_of_order_is_decided_in_this_method": true, "net_moment_μB_per_formula_unit": 0.0, "dimensions_of_bonding": 3, "is_polar": false, "nearest_neighbours_Å": {"Cu–F": 1.86, "Mg–F": 2.05, "Ba–F": 2.61}, "neighbours": {"Ba1 and Ba2": "12 F at 2.61 to 3.28 Å [more F from 3.62 Å]", "Cu1": "6 F (4 at 1.90 and 2 at 2.18 Å) [CuF₆ octahedron, uneven bonds, angles 84 to 96°]", "Cu2": "6 F (2 at 1.89, 2 at 1.93 and 2 at 2.11 Å) [CuF₆ octahedron, uneven bonds, angles 86 to 94°]", "Cu3 and Cu4": "6 F at 1.86 to 1.93 Å [CuF₆ octahedron, angles 85 to 96°]", "Mg": "8 F (7 at 2.05 to 2.33 and 1 at 2.75 Å)", "F1, F4, F12 and F13": "1 Cu at 1.86 to 1.90 Å, 1 Mg at 2.05 to 2.18 Å and 1 Ba at 2.67 to 2.74 Å", "F2 and F8": "1 Cu at 1.91 to 1.92 Å, 1 Mg at 2.10 to 2.13 Å and 2 Ba at 2.93 to 3.28 Å", "F3": "2 Cu at 1.93 and 2.11 Å (124° apart) and 2 Ba at 2.77 and 2.91 Å", "F5": "1 Cu at 1.91 Å, 1 Mg at 2.33 Å and 2 Ba at 2.71 and 2.80 Å", "F6": "1 Cu at 1.87 Å and 3 Ba (1 at 2.70, 1 at 2.89 and 1 at 3.13 Å)", "F7 and F11": "2 Cu at 1.90 to 1.93 Å (134 to 135° apart) and 1 Ba at 2.78 to 2.84 Å", "F9": "1 Cu at 1.88 Å and 3 Ba (1 at 2.71, 1 at 2.83 and 1 at 3.20 Å)", "F10": "2 Cu at 1.92 and 2.18 Å (124° apart) and 2 Ba at 2.78 and 2.86 Å", "F14": "1 Cu at 1.89 Å, 2 Ba at 2.61 and 2.71 Å and 1 Mg at 2.75 Å"}, "shortest_distances_of_other_pairs_Å": {"Cu–Mg": 3.22, "Ba–Cu": 3.52, "Cu–Cu": 3.52}, "lowest_mixture_of_other_formulas": [{"formula": "Ba2Cu3F12", "space_group": "P-1", "share_of_atoms": 0.85, "formation_energy_eV_per_atom": -2.672, "structure_is_by_analogy": true}, {"formula": "MgF2", "space_group": "P4_2/mnm", "share_of_atoms": 0.15, "formation_energy_eV_per_atom": -3.835, "structure_is_from": "the Materials Project"}], "energy_above_that_mixture_meV_per_atom": 26, "lower_form_from_a_second_start": {"space_group": "C2/c", "cell": {"a": 13.576, "b": 5.512, "c": 13.804, "beta": 91.01}, "sites": [["Ba", "8f", 0.207, 0.4954, 0.3798], ["Cu", "4a", 0, 0, 0], ["Cu", "8f", 0.1188, 0.4962, 0.6219], ["Mg", "4e", 0, 0.8369, 0.25], ["F", "8f", 0.0138, 0.4571, 0.8446], ["F", "8f", 0.0318, 0.0184, 0.3679], ["F", "8f", 0.1017, 0.2609, 0.0245], ["F", "8f", 0.1026, 0.2423, 0.5263], ["F", "8f", 0.1412, 0.2396, 0.7194], ["F", "8f", 0.1529, 0.2687, 0.214], ["F", "8f", 0.2485, 0.0084, 0.4162]]}}, "notes_on_the_results": {"notes": ["Through its 12 F, each Ba shares faces with 1 Ba and 2 Cu, edges with 3 Ba, 3 Cu and 3 Mg, and corners with 2 Ba and 3 Cu. Through their 6 F, Cu1 and Cu2 each share edges with 2 Ba, and corners with 4 Ba, 4 Cu (Cu–F–Cu 124 to 135°) and 2 Mg. Through their 6 F, Cu3 and Cu4 each share faces with 2 Ba, edges with 2 Ba and 1 Mg, and corners with 1 Ba, 2 Cu (Cu–F–Cu 124 to 135°) and 1 Mg. Through its 8 F, Mg shares edges with 6 Ba and 2 Cu, and corners with 4 Cu.", "Started from a learned potential's guess instead, DFT relaxes the crystal into another form, with space group C2/c and 12.91 Å³ per atom, which is 5 meV per atom lower, and which the energy above the hull doesn't count. That form is antiferromagnetic, with moments of up to 1.12 μB within atomic spheres.", "Neighbours in that form: Ba has 12 F at 2.67 to 3.24 Å [1 more F at 3.55 Å]. Cu1 has 6 F (2 at 1.88, 2 at 1.96 and 2 at 2.02 Å) [CuF₆ octahedron]. Cu2 has 6 F at 1.87 to 1.97 Å [CuF₆ octahedron, angles 83 to 99°]. Mg has 6 F (2 at 1.95, 2 at 2.02 and 2 at 2.09 Å) [MgF₆ octahedron, angles 77 to 118°]. F1 has 1 Cu at 1.88 Å, 1 Mg at 2.09 Å and 1 Ba at 2.67 Å. F2 has 1 Cu at 1.88 Å and 1 Mg at 1.95 Å. F3 has 2 Cu at 1.91 and 2.02 Å (134° apart) and 2 Ba at 2.82 and 3.24 Å. F4 has 2 Cu at 1.93 and 1.96 Å (134° apart) and 2 Ba at 2.85 and 3.16 Å. F5 has 1 Cu at 1.97 Å, 1 Mg at 2.02 Å and 2 Ba at 2.79 and 2.81 Å. F6 has 1 Cu at 1.87 Å and 2 Ba at 2.70 and 2.77 Å. F7 has 1 Cu at 1.88 Å and 3 Ba (1 at 2.79, 1 at 2.87 and 1 at 2.92 Å). The shortest Cu–Mg distance is 3.03 Å, Ba–Cu 3.57 Å, Cu–Cu 3.58 Å and Ba–Mg 3.80 Å.", "The other values and the later notes are of the crystal, and not of that form.", "Without a U, the gap in r²SCAN of a compound with moments on an open d shell can be several times too narrow."]}, "run_times": {"relaxation_and_ground_state": ["The learned potential PET-MAD, first guess at the structure, which DFT may not use (40 atoms): 19 s on 4 vCPUs (AMD EPYC).", "r²SCAN single point, 122 runs: from 12 s (40 atoms, 24 k-points, spin-polarised, light settings) to 3.2 min (80 atoms, 64 k-points, spin-polarised) on 16 vCPUs, summing to 94 min.", "r²SCAN relaxation, 15 runs (spin-polarised): from 42 s (40 atoms, 24 k-points, 6 steps) to 12 min (40 atoms, 192 k-points, 14 steps) on 16 vCPUs, summing to 53 min.", "r²SCAN single point with band energies, 2 runs (80 atoms, 64 k-points, spin-polarised): 3.0 min (bands at 23 k-points) and 7.5 min (bands at 107 k-points) on 16 vCPUs (AMD EPYC).", "Together these used 42 vCPU-hours."]}}